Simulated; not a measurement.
{"formula": "YPt4Ge12", "space_group": "Im-3", "property": "Bader charges", "method": {"name": "r²SCAN, with Bader's analysis of the density", "program": "our DFT code", "known_error": "In our tests on over 100 crystals, our DFT code's and VASP's mean charges of an element differed by 0.01 e in the median, and by about 0.3 e at most, in perchlorates, where our DFT code's match a calculation with all the electrons."}, "notes": ["A Bader charge is not an oxidation state: in a salt it's usually smaller, and in an alloy it also counts how the atoms share the space.", "Our own script averages the atoms' charges, and gives any maximum of the density on a bond between two like atoms of a non-metal or metalloid to those atoms.", "Electrons between the atoms, as in an electride, count as an atom's unless the density has a maximum there.", "The values leave out spin–orbit coupling."], "structure": {"cell": {"a": 8.632}, "sites": [["Y", "2a", 0, 0, 0], ["Pt", "8c", 0.25, 0.25, 0.25], ["Ge", "24g", 0, 0.1497, 0.3536]], "relaxed_in": "r²SCAN", "starting_structure": "a calculated one from the Alexandria database"}, "values": {"mean_charges_e": {"Y": 1.8, "Pt": -1.02, "Ge": 0.19}, "mean_basin_volumes_Å3": {"Y": 17.5, "Pt": 22.2, "Ge": 17.9}}, "ground_state": {"method": "r²SCAN", "program": "our DFT code", "energy_above_hull_meV_per_atom": 57, "magnetic_order": "none"}, "run_times": {"this_property": ["Our DFT code, r²SCAN single point with Bader charges (17 atoms, 256 k-points): 61 s on 4 vCPUs (Intel Xeon)."]}}